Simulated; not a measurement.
{"formula": "Ce2Pt2In", "space_group": "P4/mbm", "property": "Bader charges", "method": {"name": "r²SCAN, with Bader's analysis of the density", "program": "our DFT code", "known_error": "In our tests on over 100 crystals, our DFT code's and VASP's mean charges of an element differed by 0.01 e in the median, and by about 0.3 e at most, in perchlorates, where our DFT code's match a calculation with all the electrons."}, "notes": ["Sites are numbered by element in the order of the structure's list, and are given only where an element's atoms differ by 0.05 e or more.", "A range is over the atoms of one site, which the magnetic order or its distortion makes unlike.", "A Bader charge is not an oxidation state: in a salt it's usually smaller, and in an alloy it also counts how the atoms share the space.", "Our own script averages the atoms' charges, and gives any maximum of the density on a bond between two like atoms of a non-metal or metalloid to those atoms.", "Electrons between the atoms, as in an electride, count as an atom's unless the density has a maximum there.", "The values leave out spin–orbit coupling.", "The remaining notes are on the crystal's structure and ground state.", "r²SCAN leaves the 4f electron of trivalent Ce at the Fermi level, which can make an insulator a metal. A partly filled 4f shell has several states in r²SCAN, and a calculation can end in one that is up to 0.1 eV per atom above the lowest.", "r²SCAN can give a metal moments that are too large, or that the real one lacks, and can choose the wrong order."], "caution": "The crystal's structure or ground state is in some doubt; see the notes after the results.", "structure": {"cell": {"a": 7.853, "c": 3.818}, "sites": [["Ce", "4g", 0.1729, 0.6729, 0], ["Pt", "4h", 0.3689, 0.8689, 0.5], ["In", "2b", 0, 0, 0.5]], "relaxed_in": "r²SCAN", "starting_structure": "a calculated one from the Materials Project"}, "values": {"mean_charges_e": {"Ce": 1.52, "Pt": -1.42, "In": -0.19}, "charges_of_unlike_sites_e": {"In": {"from": -0.22, "to": -0.17}}, "mean_basin_volumes_Å3": {"Ce": 20.0, "Pt": 25.9, "In": 26.0}}, "ground_state": {"method": "r²SCAN", "program": "our DFT code", "energy_above_hull_meV_per_atom": 2, "magnetic_order": "antiferromagnetic"}, "notes_on_the_results": {"notes": ["The remaining notes are on the crystal's structure and ground state.", "In its magnetic order, a distortion shifts atoms by up to 0.02 Å, which is averaged out in the structure that is given."]}, "run_times": {"this_property": ["Our DFT code, r²SCAN single point with Bader charges (20 atoms, 256 k-points, spin-polarised): 8.9 min on 16 vCPUs (AMD EPYC)."]}}